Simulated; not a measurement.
{"formula": "C22H18N4O2S2", "space_group": "P-1", "property": "Bader charges", "method": {"name": "r²SCAN+rVV10, with Bader's analysis of the density", "program": "our DFT code", "known_error": "In our tests on over 100 crystals, our DFT code's and VASP's mean charges of an element differed by 0.01 e in the median, and by about 0.3 e at most, in perchlorates, where our DFT code's match a calculation with all the electrons."}, "notes": ["Sites are numbered by element in the order of the structure's list, and are given only where an element's atoms differ by 0.05 e or more.", "A Bader charge is not an oxidation state: in a salt it's usually smaller, and in an alloy it also counts how the atoms share the space.", "Our own script averages the atoms' charges, and gives any maximum of the density on a bond between two like atoms of a non-metal or metalloid to those atoms.", "The remaining notes are on the crystal's structure and ground state.", "In a crystal of molecules, the gap in r²SCAN+rVV10 was typically 35 to 45% narrower than by G₀W₀ in our tests."], "structure": {"cell": {"a": 5.467, "b": 7.943, "c": 11.272, "alpha": 77.95, "beta": 90, "gamma": 92.02}, "sites": [["C", "2i", 0.0069, 0.2978, 0.4075], ["C", "2i", 0.0118, 0.3302, 0.9861], ["C", "2i", 0.087, 0.1501, 0.6503], ["C", "2i", 0.1171, 0.7512, 0.383], ["C", "2i", 0.1574, 0.6771, 0.5045], ["C", "2i", 0.1666, 0.6257, 0.9398], ["C", "2i", 0.1808, 0.4554, 0.9263], ["C", "2i", 0.2125, 0.201, 0.4402], ["C", "2i", 0.251, 0.1273, 0.5615], ["C", "2i", 0.3746, 0.4178, 0.844], ["C", "2i", 0.3813, 0.8201, 0.1998], ["H", "2i", 0.0144, 0.1986, 0.9737], ["H", "2i", 0.0275, 0.6468, 0.6871], ["H", "2i", 0.1163, 0.0908, 0.7444], ["H", "2i", 0.297, 0.7226, 0.8924], ["H", "2i", 0.3168, 0.6006, 0.5298], ["H", "2i", 0.3399, 0.1831, 0.3708], ["H", "2i", 0.3481, 0.591, 0.3116], ["H", "2i", 0.41, 0.0508, 0.5881], ["H", "2i", 0.3959, 0.1686, 0.9452], ["O", "2i", 0.458, 0.5307, 0.7609], ["N", "2i", 0.2828, 0.7132, 0.2965], ["N", "2i", 0.4525, 0.2514, 0.8671], ["S", "2i", 0.3269, 0.0303, 0.1555]], "relaxed_in": "r²SCAN+rVV10", "starting_structure": "a measured one from the Crystallography Open Database"}, "values": {"mean_charges_e": {"C": 0.21, "H": 0.17, "O": -1.2, "N": -1.32, "S": -0.01}, "charges_of_unlike_sites_e": {"C1": -0.03, "C2": -0.03, "C3": -0.01, "C4": 0.34, "C5": -0.01, "C6": -0.02, "C7": -0.04, "C8": -0.03, "C9": -0.03, "C10": 1.48, "C11": 0.74, "H1": 0.08, "H2": 0.06, "H3": 0.07, "H4": 0.11, "H5": 0.06, "H6": 0.08, "H7": 0.51, "H8": 0.05, "H9": 0.48}, "mean_basin_volumes_Å3": {"C": 10.1, "H": 5.6, "O": 17.9, "N": 13.0, "S": 31.4}}, "ground_state": {"method": "r²SCAN+rVV10", "program": "our DFT code", "energy_above_hull_meV_per_atom": 194, "magnetic_order": "none"}, "notes_on_the_results": {"notes": ["The remaining notes are on the crystal's structure and ground state.", "Its volume ends 6% smaller than in the measured structure from which it began. The calculation leaves out thermal and zero-point expansion."]}, "run_times": {"this_property": ["Our DFT code, r²SCAN+rVV10 single point with Bader charges (48 atoms, 96 k-points): 37 s on 16 vCPUs (AMD EPYC)."]}}